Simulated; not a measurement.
{"formula": "Fe3Si", "space_group": "I4/mmm", "property": "Bader charges", "method": {"name": "r²SCAN, with Bader's analysis of the density", "program": "our DFT code", "known_error": "In our tests on over 100 crystals, our DFT code's and VASP's mean charges of an element differed by 0.01 e in the median, and by about 0.3 e at most, in perchlorates, where our DFT code's match a calculation with all the electrons."}, "notes": ["A Bader charge is not an oxidation state: in a salt it's usually smaller, and in an alloy it also counts how the atoms share the space.", "Our own script averages the atoms' charges, and gives any maximum of the density on a bond between two like atoms of a non-metal or metalloid to those atoms.", "Electrons between the atoms, as in an electride, count as an atom's unless the density has a maximum there.", "The remaining notes are on the crystal's structure and ground state.", "r²SCAN puts the magnetic metals Cr, Fe and Co too low in energy beside many of their compounds, so one that has been made can seem unstable, most of all where that element is among its competing phases.", "r²SCAN can give a metal moments that are too large, or that the real one lacks, and can choose the wrong order."], "structure": {"cell": {"a": 3.573, "c": 14.48}, "sites": [["Fe", "4c", 0, 0.5, 0], ["Fe", "4d", 0, 0.5, 0.25], ["Fe", "4e", 0, 0, 0.1215], ["Si", "4e", 0, 0, 0.3714]], "relaxed_in": "r²SCAN", "starting_structure": "a calculated one from the Alexandria database"}, "values": {"mean_charges_e": {"Fe": 0.11, "Si": -0.33}, "mean_basin_volumes_Å3": {"Fe": 10.9, "Si": 13.5}}, "ground_state": {"method": "r²SCAN", "program": "our DFT code", "energy_above_hull_meV_per_atom": 20, "magnetic_order": "ferromagnetic"}, "notes_on_the_results": {"notes": ["The remaining notes are on the crystal's structure and ground state.", "The crystal lies 20 meV per atom above another structure of this formula, one from our own calculations in space group Pm-3n."]}, "run_times": {"this_property": ["Our DFT code, r²SCAN single point with Bader charges (8 atoms, 972 k-points, spin-polarised): 1.7 min on 4 vCPUs (Intel Xeon)."]}}